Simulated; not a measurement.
{"formula": "Zr4NiC3", "space_group": "P6_3/mmc", "property": "Bader charges", "method": {"name": "r²SCAN, with Bader's analysis of the density", "program": "our DFT code", "known_error": "In our tests on over 100 crystals, our DFT code's and VASP's mean charges of an element differed by 0.01 e in the median, and by about 0.3 e at most, in perchlorates, where our DFT code's match a calculation with all the electrons."}, "notes": ["Sites are numbered by element in the order of the structure's list, and are given only where an element's atoms differ by 0.05 e or more.", "A Bader charge is not an oxidation state: in a salt it's usually smaller, and in an alloy it also counts how the atoms share the space.", "Our own script averages the atoms' charges, and gives any maximum of the density on a bond between two like atoms of a non-metal or metalloid to those atoms.", "Electrons between the atoms, as in an electride, count as an atom's unless the density has a maximum there."], "values": {"mean_charges_e": {"Zr": 1.84, "Ni": -1.22, "C": -2.05}, "charges_of_unlike_sites_e": {"Zr1": 1.72, "Zr2": 1.96}, "mean_basin_volumes_Å3": {"Zr": 12.4, "Ni": 20.2, "C": 14.6}}, "structure": {"cell": {"a": 3.341, "c": 23.509}, "sites": [["Zr", "4e", 0, 0, 0.1697], ["Zr", "4f", "1/3", "2/3", 0.0561], ["Ni", "2c", "1/3", "2/3", 0.25], ["C", "2a", 0, 0, 0], ["C", "4f", "1/3", "2/3", 0.6178]], "relaxed_in": "r²SCAN", "starting_structure": "a calculated one from the Open Quantum Materials Database"}, "ground_state": {"method": "r²SCAN", "program": "our DFT code", "energy_above_hull_meV_per_atom": 94, "magnetic_order": "none"}, "run_times": {"this_property": ["Our DFT code, r²SCAN single point with Bader charges (16 atoms, 675 k-points): 11 s on 16 vCPUs (Intel Xeon)."]}}